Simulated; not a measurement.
{"formula": "Tl4Sn5S12", "space_group": "P-1", "property": "effective masses", "method": {"name": "r²SCAN+rVV10 without spin–orbit coupling or phonons, as the bare bands' conductivity masses, averaged over each edge's carriers at 300 K", "program": "The DFT code and BoltzTraP2 26.3.1", "known_error": "In our tests against HSE06 with spin–orbit coupling, r²SCAN's mean masses were 8% off for the electrons of 12 semiconductors and 13% off for the holes of nine, which were mostly too light."}, "notes": ["A carrier's mass is the harmonic mean over directions.", "The distance to the next band is the least at one k-point, among the states within 0.1 eV of the edge.", "Spin–orbit coupling on its heavy atoms can change the masses markedly.", "Coordinates of k are in the reciprocal axes of the conventional cell.", "The remaining notes are on the crystal's structure and ground state.", "The gap in r²SCAN+rVV10 is typically 20 to 30% too narrow, by our tests."], "structure": {"cell": {"a": 7.348, "b": 9.588, "c": 17.067, "alpha": 104.84, "beta": 89.98, "gamma": 112.2}, "sites": [["Tl", "2i", 0.0861, 0.364, 0.3891], ["Tl", "2i", 0.1241, 0.0174, 0.8525], ["Tl", "2i", 0.1906, 0.7286, 0.2946], ["Tl", "2i", 0.3909, 0.0239, 0.1472], ["Sn", "2i", 0.172, 0.069, 0.5859], ["Sn", "2i", 0.1895, 0.63, 0.9465], ["Sn", "2i", 0.3133, 0.3786, 0.0589], ["Sn", "2i", 0.3872, 0.5345, 0.7281], ["Sn", "2i", 0.4805, 0.1764, 0.4069], ["S", "2i", 0.0269, 0.8177, 0.4772], ["S", "2i", 0.0339, 0.827, 0.984], ["S", "2i", 0.1638, 0.5895, 0.0933], ["S", "2i", 0.1646, 0.0594, 0.3294], ["S", "2i", 0.1939, 0.6685, 0.8016], ["S", "2i", 0.2316, 0.2634, 0.7244], ["S", "2i", 0.2826, 0.3435, 0.2038], ["S", "2i", 0.3113, 0.9342, 0.6724], ["S", "2i", 0.3291, 0.4158, 0.9123], ["S", "2i", 0.3815, 0.5459, 0.5886], ["S", "2i", 0.4582, 0.173, 0.0094], ["S", "2i", 0.4892, 0.7952, 0.4503]], "relaxed_in": "r²SCAN+rVV10", "starting_structure": "a measured one from the Crystallography Open Database"}, "values": {"electron_mass_mₑ": 0.71, "electron_masses_by_direction_mₑ": {"at 3° from a": 0.36, "at 3° from the normal to the ac plane": 1.2, "at 3° from c": 1.8}, "electron_density_of_states_mass_mₑ": 1.2, "effective_density_of_conduction_states_at_300_K_per_cm3": 3.3e+19, "conduction_bottom_at": "near k = (0, 0.33, −0.5)", "distance_to_the_next_conduction_band_eV": 0.05, "hole_mass_mₑ": 2.4, "hole_masses_by_direction_mₑ": {"at 13° from c": 1.4, "at 10° from [1−10]": 2.4, "at 18° from [110]": 7.3}, "hole_density_of_states_mass_mₑ": 2.2, "effective_density_of_valence_states_at_300_K_per_cm3": 8.1e+19, "valence_top_at": "Γ", "distance_to_the_next_valence_band_eV": 0.06}, "ground_state": {"method": "r²SCAN+rVV10", "program": "dft", "energy_above_hull_meV_per_atom": 15, "magnetic_order": "none"}, "run_times": {"this_property": ["r²SCAN+rVV10 single point with band energies, 6 runs (42 atoms, 12 k-points): from 13 s (bands at 1 k-point) to 7.5 min (bands at 320 k-points) on 16 vCPUs, summing to 14 min.", "BoltzTraP2, band interpolation and Boltzmann transport (42 atoms, 11 bands, 508 irreducible k-points): 4 s on 4 vCPUs (Intel Xeon).", "Together these used 3.7 vCPU-hours."]}}